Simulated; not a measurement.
{"material": "amorphous Al₀.₇Ga₀.₃O₁.₀₉N₀.₂₇ on InAs", "family": "amorphous insulators on silicon, germanium and other cubic channels", "design": {"channel": "InAs", "host": "Al", "guest": "Ga", "share": 0.3, "nitrogen": 0.2}, "what": "band alignment of amorphous Al₀.₇Ga₀.₃O₁.₀₉N₀.₂₇ and InAs(001), as the mean of 10 stacks", "method": "A stack is periodic, with two abrupt interfaces on InAs(001), and has no native oxide, interlayer or hydrogen. No fixed charge is added. Both of the channel's faces end in In. The insulator has just enough extra anions to take the electrons of the faces' cut bonds. The insulator was melted and quenched between the faces by the learned potential PET-MAD, with every mass set to 25 u, under restraints that keep the channel whole, its back bonds free of anions, the anions apart and the film unpolarised. Then r²SCAN relaxed it for up to about eight steps at one k-point, with the channel's inner planes held, and lined up the two sides by the potentials at their atoms. The insulator's edges are medians over 6 cells of the glass alone, which PET-MAD quenched and r²SCAN relaxed. They are from PBE0 with 1/ε∞ of exact exchange, in one snapshot of PET-MAD's zero-point and 300 K vibrations. The channel's edges are HSE06's at r²SCAN's lattice, with the valence edge raised as spin–orbit coupling raises r²SCAN's. The code is our DFT code, but for the channel's lattice and spin–orbit shift and the glass's ε∞, which are VASP's. VASP is version 6.6.1, in our patched build r9 for the channel, and our patched build r10 for the permittivity. Stacks and cells of the glass are tested by their structures, with limits of our own, and those that fail are left out of the means. A stack fails if no chain of bonds leads through its insulator, if it holds a molecule of N₂, or if it partly crystallised. A cell of the glass fails for either of the last two reasons, and also counts as partly crystallised if neighbouring cations' bond-order vectors q₆ overlap by over 0.5 on average. One with a bond between two anions is also run in r²SCAN on 2×2×2 k-points, and fails unless it has a gap of at least 0.5 eV there. Any that fail several tests are counted under only one. The method's own check against measurements was made without these tests. PET-MAD gives forces in two ways, as the gradient of its energy and by a quicker direct prediction, which needn't agree with it. The glass alone was quenched with the gradient. The stacks, and the glasses in the method's own check against measurements, were quenched with the direct forces. On average, the middles of the stacks' films are 89% as dense as the glass. The optical permittivity is from r²SCAN in VASP.", "check_against_measurements": {"summary": "This method failed its check, against internal photoemission from one group on 12 channels and photoemission from seven groups on silicon. Between channels, a change in the insulator's conduction edge over the channel's valence edge was 0.68 eV off (root mean square), where 0.5 was allowed and predicting no change gives 0.70. A change of insulator was 0.69 eV off for electrons, against 0.64, and 0.87 for holes, against 0.92. Without silica, both were about twice as far off as predicting no change. Against internal photoemission, the conduction edges of insulators other than silica lay 0.5 eV too low on silicon, on average, and 0.5 eV too high on germanium. Barriers for holes were 0.7 eV too high on average, and Al₂O₃'s and HfO₂'s on silicon 0.9 to 2.3 eV too high. Nine of the alloy channels weren't compared, SiGe among them. The channel's gap, which the barrier for electrons subtracts, is unchecked, as are the density, the permittivity and the bonds.", "properties": {}}, "caveats": ["The potential feels no long-range field, and it sets where the ions near the interface end up, and so the interface's dipole. Melting eight pairs again in r²SCAN moved their mean barriers by up to 0.7 eV, and the standard errors leave that out.", "A stack has a gap if r²SCAN gives it over 0.3 eV at its one k-point. The others are averaged in, and the mean is unsound if they are the majority.", "By our own rule, a cell is partly crystallised if its cations' strongest Bragg peak is over half a perfect crystal's. Glassy ones have 0.15 to 0.4 of it, and some lie between.", "The hybrid's gaps of these glasses can miss those of real films by about 2 eV either way. Silica's is 9.9 eV against a measured 8.9 (Afanas'ev and Stesmans, 2000)."], "against_photoemission": "This very pair wasn't compared. In the check's Al₂O₃ on InAs, the insulator's conduction edge over the channel's valence edge is 0.26 eV above one group's measured value, and the barrier for holes is 0.80 eV above what follows from that group's gap of the insulator. Nitrogen moves the valence edge, and this design may miss by another amount.", "percent_of_stacks_with_a_gap": 100.0, "channel_gap_ev": 0.236, "values": {"electron_barrier_ev": 2.342, "hole_barrier_ev": 2.559, "insulator_gap_ev": 5.137, "density_g_cm3": 3.765, "optical_permittivity": 3.297}, "standard_errors_of_sampling": {"electron_barrier_ev": 0.159, "hole_barrier_ev": 0.162, "insulator_gap_ev": 0.041, "density_g_cm3": 0.042, "optical_permittivity": 0.022}, "standard_deviation_between_stacks_ev": 0.474, "with_the_glass_edges_from": {"r2scan": {"electron_barrier_ev": 1.661, "hole_barrier_ev": 1.165}, "hse06": {"electron_barrier_ev": 1.921, "hole_barrier_ev": 1.874}, "dielectric_dependent_pbe0_at_rest": {"electron_barrier_ev": 2.435, "hole_barrier_ev": 2.579}}, "tests_of_the_structures": {"stacks": {"calculated": 10, "passed": 10}, "cells_of_the_glass": {"calculated": 6, "passed": 6}}, "definitions": "The barrier for holes is the channel's valence edge less the insulator's, and that for electrons is the insulator's conduction edge less the channel's. By our own rule, the glass's valence edge passes over one filled level for every 20 anions, which in oxides usually puts it 0.2 to 0.7 eV under the highest, and with nitrogen can put it further. Its conduction edge passes over up to as many empty levels that are spread over fewer than ten atoms.", "run_times": ["r²SCAN and HSE06 on the channel's crystal in our DFT code (8 atoms): 52 s on 16 vCPUs (AMD EPYC).", "melt and quench of the insulator on the channel with PET-MAD, 10 runs (288 atoms): 669 to 1,565 s each on 16 vCPUs (AMD EPYC, Intel Xeon).", "r²SCAN relaxation of the stack in our DFT code, 10 runs (288 atoms): 308 to 745 s each on 16 vCPUs (AMD EPYC, Intel Xeon).", "melt, quench and vibrations of the glass with PET-MAD, on its energy's gradient, 6 runs (125 atoms): 3,191 to 5,780 s each on 4 vCPUs (AMD EPYC, Intel Xeon).", "r²SCAN relaxation of the glass in our DFT code, 6 runs (125 atoms): 97 to 884 s each on 16 vCPUs (AMD EPYC, Intel Xeon).", "levels of the glass in our DFT code, once with HSE06 and twice with dielectric-dependent PBE0, 6 runs (125 atoms): 226 to 333 s each on 16 vCPUs (AMD EPYC, Intel Xeon)."]}